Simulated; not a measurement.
{"material": "amorphous SiO₂/largely crystalline HfO₂ with an oxide layer of 75% Sn and 25% La", "family": "dipole layers between amorphous silica and largely crystalline hafnia", "design": {"dopant": "Sn", "codopant": "La", "share": 25}, "added_cations_1e14_per_cm2": {"La": 1.81, "Sn": 5.44}, "method": "Learned potentials made this structure. NEP89 quenched the two films, and PET-MAD relaxed them, and then, with every mass set to 25 u, melted the middle of the stack at 5000 K, held it at 3200 K for 4.5 ps, cooled it to 1400 K in 9 ps and then to 100 K, and relaxed it. r²SCAN at 500 eV (PAW, Γ point, dipole correction) then relaxed it for up to 12 steps, towards 0.12 eV/Å. Atoms tagged 0 stayed where the potentials put them, and those tagged 2 moved as one body. The undoped stacks' and crystalline oxides' values were calculated beforehand in the DFT code, with the same PAW files. A threshold shift is the vacuum step of a blank, which is the same stack with a layer of HfO₂, less this stack's.", "check_against_measurements": "This method missed its check: for six elements, differences between mean shifts were 0.32 V off, where 0.25 was allowed and predicting no change gives 0.44. That supports a large change's direction, and not its size. The other quantities are unchecked. No measured shift was compared for Sn.", "limits": "There is no silicon channel, gate metal or fixed charge, and the layer was put at the interface by hand. The potentials have no explicit long-range electrostatics. PET-MAD's energies favour large dipoles more than r²SCAN's do, so it probably exaggerates differences between layers. The slab's free faces can set its gap. The melt's height is fixed by an assumed volume for each oxide, which the added thickness mostly repeats.", "note": "This is one small glass. Its step scatters from glass to glass by 0.6 to 1.2 V, depending on the layer, so only the mean of many is a prediction. A state's shares are as the DFT code divides it among the atoms, and another division would give other shares.", "zero_of_the_shifts": "The blank only adds HfO₂ to HfO₂, which should shift nothing, yet its vacuum step lies 0.26 ± 0.05 V from that of the stack with no layer, for an unknown cause. So the zero of these shifts is unsure by about that much, and those from the blank were mostly more negative than the measured ones. This layer's mean shift is negative from the blank and positive from the stack with no layer, so the calculation doesn't show which way it moves a threshold.", "threshold_shift_of_all_cells_V": {"mean": -0.218, "standard_error": 0.074, "cells": 124, "mean_from_the_stack_with_no_layer": 0.048}, "r2SCAN": {"vacuum_step_hafnia_less_silica_eV": -0.062, "slab_gap_eV": 2.76, "highest_filled_state_shares": {"O": 0.95, "Si": 0.0, "Hf": 0.05, "Sn": 0.0, "La": 0.0}, "lowest_empty_state_shares": {"O": 0.6, "Si": 0.04, "Hf": 0.03, "Sn": 0.32, "La": 0.01}, "threshold_shift_V": -1.204, "largest_force_left_eV_per_angstrom": 0.064, "dopants": {"La": {"effective_coordination_number": 6.33, "oxygen_bond_angstrom": 2.476, "share_of_its_oxygens_on_Si": 0.2, "share_of_its_oxygens_on_Hf": 0.67}, "Sn": {"effective_coordination_number": 4.91, "oxygen_bond_angstrom": 2.031, "share_of_its_oxygens_on_Si": 0.18, "share_of_its_oxygens_on_Hf": 0.68}}, "Si_O_Si_bridges": 44, "oxygens_on_one_Si": 8, "O_O_bonds": 0}, "structure_from_the_learned_potentials": {"cell_angstrom": [10.5, 10.5, 29.0], "elements": "O O Si O O O O O O Si Si O Si Si Si O O O Si O O O Si O O O Si Si O O Si O O O Si O Si O O Si O O O O O Si O Si O Si Si O O Si Si Si O O O O O Si O O O O Si Si O O O O Hf O O Hf Hf O O Hf O O O Hf O O O O O O O O O Hf O O O Hf Hf O O Hf O Hf O O Hf O Hf O Hf O O O Hf O Hf Hf O O O O O Hf Hf O Hf Hf Hf Hf O O O O O O Hf O O O O Hf O O Sn O O O O O Sn O Sn La O O Sn Sn O Sn O O O O O La O", "tags": "01111011100000101111101111100001011011100010001001100011011011101101010121122121111122211211222211222111122221212111122222112112111111221122222211111111111111111111111", "positions_angstrom": [[4.499, 5.243, 7.825], [1.825, 2.502, 9.592], [4.739, 5.982, 13.533], [9.11, 2.632, 16.356], [5.69, 8.351, 11.471], [5.368, 9.921, 7.655], [5.978, 5.896, 12.476], [0.941, 9.142, 10.189], [10.095, 6.171, 10.348], [0.792, 3.009, 8.476], [7.914, 2.068, 6.201], [8.447, 5.785, 8.335], [2.76, 0.124, 5.461], [0.438, 2.083, 5.691], [8.82, 6.778, 9.577], [2.792, 8.955, 5.048], [1.113, 5.078, 11.93], [9.108, 8.377, 9.383], [10.253, 5.948, 11.946], [7.67, 6.731, 10.698], [9.486, 9.54, 11.937], [0.823, 3.657, 5.306], [4.548, 8.742, 12.535], [6.053, 1.138, 9.645], [7.497, 7.895, 18.053], [7.906, 2.506, 10.854], [1.65, 2.05, 11.146], [3.788, 9.513, 7.849], [1.086, 4.467, 7.757], [6.609, 2.054, 5.196], [2.963, 7.455, 5.879], [3.091, 8.789, 11.864], [4.731, 3.863, 5.571], [5.447, 2.283, 11.897], [4.652, 4.987, 9.406], [4.02, 1.155, 5.043], [2.621, 4.615, 11.693], [5.103, 10.071, 13.331], [5.234, 6.377, 9.948], [8.201, 5.135, 6.878], [9.337, 1.757, 5.448], [6.716, 5.608, 6.309], [0.013, 2.134, 11.503], [8.079, 3.522, 6.906], [2.84, 0.066, 7.08], [6.01, 0.874, 8.071], [5.709, 3.782, 9.762], [5.057, 2.26, 5.729], [9.622, 5.495, 6.108], [9.346, 1.973, 10.297], [6.283, 2.477, 10.531], [3.342, 8.028, 7.356], [1.396, 0.926, 5.001], [5.08, 5.308, 6.296], [2.396, 9.637, 10.654], [6.376, 4.356, 15.291], [7.493, 1.018, 7.392], [2.222, 0.586, 11.344], [10.463, 0.466, 14.735], [1.676, 6.366, 5.895], [3.245, 4.789, 10.204], [6.169, 6.837, 11.16], [9.824, 3.034, 9.183], [4.261, 6.503, 5.498], [3.439, 9.641, 9.429], [9.444, 0.452, 9.777], [0.707, 5.04, 6.245], [9.841, 9.466, 10.386], [0.707, 1.94, 7.273], [2.551, 3.029, 12.035], [5.08, 1.998, 7.342], [4.533, 7.608, 13.737], [9.089, 4.714, 22.46], [7.376, 5.096, 18.327], [5.681, 7.518, 19.999], [3.838, 2.127, 23.566], [7.338, 2.128, 23.568], [4.959, 5.042, 14.817], [5.586, 6.076, 23.941], [0.405, 1.509, 16.386], [5.042, 8.641, 16.281], [7.943, 9.964, 15.817], [6.908, 3.292, 14.152], [5.715, 3.781, 18.637], [0.334, 8.85, 22.184], [9.09, 3.272, 23.99], [3.837, 8.85, 22.181], [2.014, 10.093, 20.377], [9.058, 0.038, 20.228], [3.841, 6.128, 21.982], [9.731, 8.167, 15.425], [7.643, 2.45, 18.651], [7.332, 8.849, 22.183], [9.082, 9.962, 22.467], [7.335, 6.13, 21.982], [9.083, 0.828, 23.94], [0.154, 8.097, 18.198], [0.373, 6.623, 19.817], [5.585, 9.966, 22.47], [7.342, 3.6, 22.174], [2.086, 3.269, 23.983], [0.466, 0.633, 19.549], [9.027, 4.794, 20.294], [7.437, 6.482, 19.885], [1.359, 0.328, 17.685], [0.338, 6.13, 21.981], [5.59, 4.716, 22.459], [5.586, 0.831, 23.946], [0.334, 7.373, 23.57], [3.949, 9.813, 18.393], [3.836, 7.374, 23.57], [6.745, 0.01, 18.1], [9.081, 8.518, 23.995], [5.666, 4.947, 20.31], [1.876, 3.684, 18.887], [2.213, 7.394, 19.565], [7.189, 0.858, 19.9], [0.336, 2.127, 23.564], [2.085, 6.074, 23.937], [3.84, 3.598, 22.172], [2.086, 0.827, 23.937], [0.333, 0.879, 21.981], [9.382, 0.384, 17.554], [9.112, 4.004, 18.477], [7.332, 7.374, 23.571], [10.472, 2.55, 18.987], [7.535, 1.346, 16.774], [2.085, 9.961, 22.465], [3.883, 6.237, 19.778], [8.952, 6.509, 14.407], [0.309, 5.159, 18.328], [5.633, 10.168, 20.414], [5.287, 2.066, 19.538], [2.323, 1.997, 19.737], [3.843, 0.879, 21.983], [2.085, 8.517, 23.993], [3.79, 0.599, 19.873], [10.016, 5.148, 15.331], [7.333, 0.88, 21.984], [0.338, 3.599, 22.17], [5.583, 8.521, 23.999], [2.089, 4.713, 22.459], [9.086, 6.076, 23.939], [5.588, 3.274, 23.985], [6.171, 1.511, 13.517], [6.162, 3.398, 16.605], [9.075, 5.085, 12.701], [10.276, 7.199, 12.954], [2.272, 6.287, 15.927], [3.795, 4.433, 18.531], [6.213, 9.283, 14.959], [8.042, 0.878, 13.415], [1.409, 4.636, 15.586], [2.403, 8.231, 17.248], [1.691, 3.163, 16.947], [3.437, 5.416, 12.802], [5.586, 8.656, 18.258], [9.083, 8.863, 17.282], [7.584, 8.283, 13.84], [9.172, 9.669, 13.91], [0.983, 2.938, 14.606], [5.954, 0.895, 15.384], [7.398, 5.585, 15.302], [4.283, 7.044, 18.018], [2.031, 5.027, 20.378], [9.399, 2.98, 13.732], [9.107, 7.433, 20.216]]}, "structure_after_r2SCAN": {"cell_angstrom": [10.5, 10.5, 29.0], "elements": "O O Si O O O O O O Si Si O Si Si Si O O O Si O O O Si O O O Si Si O O Si O O O Si O Si O O Si O O O O O Si O Si O Si Si O O Si Si Si O O O O O Si O O O O Si Si O O O O Hf O O Hf Hf O O Hf O O O Hf O O O O O O O O O Hf O O O Hf Hf O O Hf O Hf O O Hf O Hf O Hf O O O Hf O Hf Hf O O O O O Hf Hf O Hf Hf Hf Hf O O O O O O Hf O O O O Hf O O Sn O O O O O Sn O Sn La O O Sn Sn O Sn O O O O O La O", "tags": "01111011100000101111101111100001011011100010001001100011011011101101010121122121111122211211222211222111122221212111122222112112111111221122222211111111111111111111111", "positions_angstrom": [[4.499, 5.243, 7.825], [1.87, 2.531, 9.566], [4.839, 5.912, 13.566], [9.38, 2.54, 16.372], [5.799, 8.292, 11.478], [5.368, 9.921, 7.655], [5.982, 5.799, 12.404], [1.05, 9.025, 10.225], [10.186, 6.072, 10.297], [0.792, 3.009, 8.476], [7.914, 2.068, 6.201], [8.447, 5.785, 8.335], [2.76, 0.124, 5.461], [0.438, 2.083, 5.691], [8.898, 6.73, 9.595], [2.792, 8.955, 5.048], [1.234, 4.963, 11.847], [9.202, 8.326, 9.414], [10.388, 5.851, 11.895], [7.814, 6.688, 10.782], [9.626, 9.475, 11.969], [0.823, 3.657, 5.306], [4.692, 8.701, 12.572], [6.054, 1.117, 9.645], [7.8, 7.786, 18.06], [7.974, 2.396, 10.855], [1.738, 2.036, 11.114], [3.788, 9.513, 7.849], [1.086, 4.467, 7.757], [6.609, 2.054, 5.196], [2.963, 7.455, 5.879], [3.233, 8.809, 11.904], [4.731, 3.863, 5.571], [5.58, 2.215, 11.95], [4.788, 4.98, 9.401], [4.02, 1.155, 5.043], [2.765, 4.552, 11.738], [5.307, 10.002, 13.368], [5.464, 6.364, 9.839], [8.201, 5.135, 6.878], [9.337, 1.757, 5.448], [6.716, 5.608, 6.309], [0.111, 2.126, 11.505], [8.079, 3.522, 6.906], [2.84, 0.066, 7.08], [6.01, 0.874, 8.071], [5.813, 3.744, 9.762], [5.057, 2.26, 5.729], [9.622, 5.495, 6.108], [9.43, 1.913, 10.327], [6.352, 2.428, 10.554], [3.342, 8.028, 7.356], [1.396, 0.926, 5.001], [5.08, 5.308, 6.296], [2.483, 9.585, 10.683], [6.611, 4.306, 15.303], [7.493, 1.018, 7.392], [2.253, 0.553, 11.295], [10.694, 0.4, 14.733], [1.676, 6.366, 5.895], [3.44, 4.834, 10.293], [6.283, 6.788, 11.15], [9.841, 2.991, 9.196], [4.261, 6.503, 5.498], [3.49, 9.615, 9.432], [9.586, 0.394, 9.811], [0.707, 5.04, 6.245], [9.961, 9.397, 10.418], [0.707, 1.94, 7.273], [2.708, 2.953, 11.994], [5.08, 1.998, 7.342], [4.645, 7.538, 13.74], [9.399, 4.604, 22.499], [7.687, 4.987, 18.375], [5.985, 7.408, 20.032], [4.148, 2.017, 23.604], [7.648, 2.018, 23.606], [5.199, 5.014, 14.846], [5.897, 5.966, 23.979], [0.682, 1.406, 16.413], [5.335, 8.497, 16.305], [8.189, 9.876, 15.823], [7.095, 3.242, 14.147], [6.014, 3.673, 18.679], [0.644, 8.74, 22.223], [9.4, 3.161, 24.028], [4.147, 8.739, 22.22], [2.33, 9.982, 20.406], [9.374, -0.054, 20.251], [4.152, 6.018, 22.021], [9.984, 8.097, 15.413], [7.934, 2.341, 18.678], [7.642, 8.738, 22.221], [9.392, 9.852, 22.506], [7.646, 6.019, 22.021], [9.393, 0.718, 23.978], [0.433, 7.953, 18.192], [0.653, 6.485, 19.851], [5.895, 9.856, 22.509], [7.652, 3.489, 22.212], [2.397, 3.159, 24.022], [0.791, 0.527, 19.6], [9.363, 4.694, 20.328], [7.736, 6.371, 19.933], [1.629, 0.2, 17.692], [0.648, 6.02, 22.019], [5.9, 4.606, 22.497], [5.896, 0.721, 23.985], [0.644, 7.263, 23.609], [4.265, 9.707, 18.423], [4.146, 7.264, 23.609], [7.04, -0.1, 18.133], [9.392, 8.407, 24.033], [5.973, 4.834, 20.343], [2.177, 3.569, 18.906], [2.497, 7.266, 19.6], [7.492, 0.743, 19.939], [0.646, 2.016, 23.603], [2.395, 5.964, 23.975], [4.15, 3.488, 22.211], [2.396, 0.717, 23.976], [0.644, 0.769, 22.02], [9.649, 0.284, 17.536], [9.409, 3.886, 18.519], [7.642, 7.263, 23.61], [10.772, 2.424, 18.987], [7.81, 1.242, 16.811], [2.395, 9.851, 22.504], [4.172, 6.112, 19.822], [9.214, 6.452, 14.402], [0.602, 5.034, 18.337], [5.944, 10.06, 20.452], [5.595, 1.953, 19.578], [2.624, 1.877, 19.746], [4.153, 0.769, 22.022], [2.395, 8.406, 24.032], [4.106, 0.492, 19.914], [10.337, 5.082, 15.241], [7.643, 0.769, 22.022], [0.648, 3.489, 22.209], [5.893, 8.41, 24.038], [2.399, 4.603, 22.497], [9.396, 5.966, 23.977], [5.898, 3.163, 24.024], [6.384, 1.46, 13.551], [6.414, 3.359, 16.626], [9.228, 5.004, 12.682], [10.479, 7.109, 12.888], [2.565, 6.183, 15.933], [4.092, 4.31, 18.574], [6.449, 9.222, 14.982], [8.252, 0.835, 13.438], [1.711, 4.531, 15.596], [2.695, 8.126, 17.304], [1.981, 3.059, 16.958], [3.482, 5.286, 12.967], [5.888, 8.534, 18.288], [9.375, 8.765, 17.296], [7.798, 8.218, 13.852], [9.375, 9.627, 13.944], [1.26, 2.84, 14.618], [6.199, 0.819, 15.417], [7.687, 5.49, 15.296], [4.576, 6.924, 18.066], [2.32, 4.899, 20.406], [9.639, 2.95, 13.803], [9.404, 7.328, 20.237]]}, "run_times": ["melt and quench of 2 cells with the learned potential PET-MAD, 64 runs (167 atoms): 2,199 to 6,487 s each on 4 vCPUs (AMD EPYC, Intel Xeon).", "r²SCAN relaxation, 127 runs (167 atoms): 126 to 1,233 s each on 16 vCPUs (AMD EPYC, Intel Xeon).", "HSE06 single point, 4 runs (167 atoms): 661 to 1,401 s each on 16 vCPUs (AMD EPYC, Intel Xeon)."]}